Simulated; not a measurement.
{"formula": "Hf3CoNi2", "space_group": "P4/mmm", "property": "optical response and colour of a metal", "method": {"name": "r²SCAN", "program": "dft", "known_error": "In our tests on 21 metals, its reflectance near 633 nm missed the measured one by 4 percentage points in the median, but by 19 to 28 in copper, TiN and AuAl₂, and in an earlier test by 38 in VN."}, "notes": ["The spectrum is that of independent particles, without local fields or spin–orbit coupling. The free electrons' damping isn't calculated, but taken as 0.1 eV. The transitions between bands are smeared by 0.1 eV, and their lifetimes, which would smooth peaks and dips, are left out.", "A reflectance is a flat surface's at normal incidence, and the colour is that of its mirror reflection in daylight. They and ε are means over polarisations. The film is free-standing and has that mean ε, and the sunlight is AM1.5G. The sphere is far smaller than the wavelength, and a value for a range is a mean over photon energy.", "These are the figures of the magnetic order that is given, and can change much with that order. The plasma energy and colour can be far off if the moments are false.", "The lowest plasmon is taken as the first energy at which ε₁ rises through zero with an ε₂ under 2, or under 5 if that zero is sharp. The strongest peak of energy loss can lie far higher. Over 8 eV ε₁ often grazes zero, so the plasmon can be many eV wide, and another zero could have counted. Its energy hasn't been tested against measurement.", "The remaining notes are on the crystal's structure and ground state.", "r²SCAN puts the magnetic metals Cr, Fe and Co too low in energy beside many of their compounds, so one that has been made can seem unstable, most of all where that element is among its competing phases.", "r²SCAN can give a metal moments that are too large, or that the real one lacks, and can choose the wrong order."], "values": {"unscreened_plasma_energy_of_free_electrons_eV": 4.84, "least_unscreened_plasma_energy_over_polarisations_eV": 3.9, "polarisation_of_plasmon_and_onset": "across c", "lowest_plasmon_eV": 14.61, "interband_onset_eV": null, "reflectance_percent": {"450 nm": 42, "550 nm": 43, "633 nm": 43, "650 nm": 44}, "permittivity_at_633_nm": {"ε1": 2.3, "ε2": 13}, "interband_ε2": {"0.5 eV": 79, "0.75 eV": 51, "1 eV": 27, "1.25 eV": 13, "1.5 eV": 10, "2 eV": 13, "3 eV": 14, "5 eV": 13}, "colour_CIELAB": {"L*": 72, "a*": -1, "b*": 1, "C*": 1}, "sunlight_absorbed_by_an_opaque_piece_percent": 43, "daylight_through_a_10_nm_film_percent": 33, "width_of_hyperbolic_range_eV": 0.0, "absorption_of_a_small_sphere_in_water_um2_per_um3": {"400 to 700 nm": 16, "700 to 1350 nm": 8.4}, "mean_interband_ε2_from_800_to_2500_nm": 32}, "structure": {"cell": {"a": 3.15, "c": 9.563}, "sites": [["Hf", "1a", 0, 0, 0], ["Hf", "2g", 0, 0, 0.3337], ["Co", "1d", 0.5, 0.5, 0.5], ["Ni", "2h", 0.5, 0.5, 0.1695]], "relaxed_in": "r²SCAN", "starting_structure": "a calculated one from the Alexandria database"}, "ground_state": {"method": "r²SCAN", "program": "dft", "energy_above_hull_meV_per_atom": 82, "magnetic_order": "ferromagnetic"}, "notes_on_the_results": {"notes": ["The free electrons' plasma energy is 4.84 eV (5.3 across c and 3.9 along c). The plasmon is given for light polarised across c, where the crystal conducts best. That polarisation's ε₁ first rises through zero at 1.69 eV, but with an ε₂ of 12 that is too damped to count as a plasmon. The lowest zero that is sharp, or has little loss, is the plasmon at 14.61 eV.", "Up to 8 eV, the mean ε₂ of the transitions between bands has a local peak of 14 at 3.0 eV. For light polarised across c, the ε₂ of the transitions between bands is already over 1 at 0.3 eV, the lowest energy that is looked at, so no onset is given. A clear window, in which it stays under 1 just above the plasmon, is looked for only where the plasmon lies under 5 eV.", "The absorption of a small sphere of it in water has no strong, clear peak between 0.5 and 5 eV, but rises to 40 μm² per μm³ by 5 eV. The sphere's plasmon needs ε₁ near −3.5 and a small ε₂."]}, "run_times": {"this_property": ["r²SCAN single point with independent-particle optics (6 atoms, 968 k-points, 484-point k-mesh for the optics, 129 bands, k·p interpolation between the k-points, spin-polarised): 91 s on 4 vCPUs (AMD EPYC)."]}}